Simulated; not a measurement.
{"formula": "Sc2PdGe2", "space_group": "P4/mbm", "property": "optical response and colour of a metal", "method": {"name": "r²SCAN", "program": "dft", "known_error": "In our tests on 21 metals, its reflectance near 633 nm missed the measured one by 4 percentage points in the median, but by 19 to 28 in copper, TiN and AuAl₂, and in an earlier test by 38 in VN."}, "notes": ["The spectrum is that of independent particles, without local fields or spin–orbit coupling. The free electrons' damping isn't calculated, but taken as 0.1 eV. The transitions between bands are smeared by 0.1 eV, and their lifetimes, which would smooth peaks and dips, are left out.", "A reflectance is a flat surface's at normal incidence, and the colour is that of its mirror reflection in daylight. They and ε are means over polarisations. The film is free-standing and has that mean ε, and the sunlight is AM1.5G. The sphere is far smaller than the wavelength, and a value for a range is a mean over photon energy. The dip is the lowest clear local minimum from 390 to 750 nm, and its place is only rough.", "The lowest plasmon is taken as the first energy at which ε₁ rises through zero with an ε₂ under 2, or under 5 if that zero is sharp. The strongest peak of energy loss can lie far higher. Over 8 eV ε₁ often grazes zero, so the plasmon can be many eV wide, and another zero could have counted. Its energy hasn't been tested against measurement."], "structure": {"cell": {"a": 6.57, "c": 4.136}, "sites": [["Sc", "4g", 0.1694, 0.6694, 0], ["Pd", "2b", 0, 0, 0.5], ["Ge", "4h", 0.3624, 0.8624, 0.5]], "relaxed_in": "r²SCAN", "starting_structure": "a calculated one from the Alexandria database"}, "values": {"unscreened_plasma_energy_of_free_electrons_eV": 2.91, "least_unscreened_plasma_energy_over_polarisations_eV": 2.77, "polarisation_of_plasmon_and_onset": "along c", "lowest_plasmon_eV": 15.58, "interband_onset_eV": null, "reflectance_percent": {"450 nm": 49, "550 nm": 46, "633 nm": 46, "650 nm": 47}, "permittivity_at_633_nm": {"ε1": 6.5, "ε2": 17}, "dip_in_reflectance": {"wavelength_nm": 520, "reflectance_percent": 44}, "interband_ε2": {"0.5 eV": 42, "0.75 eV": 25, "1 eV": 23, "1.25 eV": 19, "1.5 eV": 21, "2 eV": 17, "3 eV": 11, "5 eV": 9.8}, "colour_CIELAB": {"L*": 73, "a*": 1, "b*": -2, "C*": 3}, "sunlight_absorbed_by_an_opaque_piece_percent": 50, "daylight_through_a_10_nm_film_percent": 25, "width_of_hyperbolic_range_eV": 0.0, "absorption_of_a_small_sphere_in_water_um2_per_um3": {"400 to 700 nm": 14, "700 to 1350 nm": 6.1}, "mean_interband_ε2_from_800_to_2500_nm": 24}, "ground_state": {"method": "r²SCAN", "program": "dft", "energy_above_hull_meV_per_atom": 27, "magnetic_order": "none"}, "notes_on_the_results": {"notes": ["The free electrons' plasma energy is 2.91 eV (2.8 across c and 3.2 along c). The plasmon is given for light polarised along c, where the crystal conducts best. That polarisation's ε₁ first rises through zero at 0.66 eV, but with an ε₂ of 29 that is too damped to count as a plasmon. The lowest zero that is sharp, or has little loss, is the plasmon at 15.58 eV.", "Up to 8 eV, the mean ε₂ of the transitions between bands has a local peak of 13 at 4.0 eV. For light polarised along c, the ε₂ of the transitions between bands is already over 1 at 0.3 eV, the lowest energy that is looked at, so no onset is given. A clear window, in which it stays under 1 just above the plasmon, is looked for only where the plasmon lies under 5 eV.", "At 633 nm, depending on the polarisation, it reflects 49% across c and 42% along c, a contrast of 6 points by the unrounded values.", "The absorption of a small sphere of it in water has no strong, clear peak between 0.5 and 5 eV, but rises to 54 μm² per μm³ by 5 eV. The sphere's plasmon needs ε₁ near −3.5 and a small ε₂.", "From 4.06 eV to 5.09 eV, ε₁ is negative for one polarisation and positive for another, and that is the widest of several such stretches. But to count as hyperbolic it has to be larger in size than ε₂ in both, and no such range is 0.05 eV wide. Within that stretch it comes nearest at 4.70 eV, where ε is −1.7 + 10i across c and 2.1 + 12i along c."]}, "run_times": {"this_property": ["r²SCAN single point with independent-particle optics (10 atoms, 350 k-points, 175-point k-mesh for the optics, 153 bands, k·p interpolation between the k-points): 70 s on 4 vCPUs (AMD EPYC)."]}}